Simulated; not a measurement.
{"formula": "BaMg4Ge3", "space_group": "P4/mmm", "property": "plasma frequency and Fermi velocity", "method": {"name": "r²SCAN", "program": "The DFT code and BoltzTraP2 26.3.1", "known_error": "In our tests on 28 metals, its plasma frequencies missed the measured ones by 13% in the median and were mostly too high, most of all in the magnets Fe and FeSn, at 1.7 and 2.6 times the measured."}, "notes": ["BoltzTraP2 interpolated the bands from 288 irreducible k-points. The sums over the Fermi surface are at 300 K, without spin–orbit coupling. The plasma frequency is Drude's, unscreened. All electrons are taken to have one mean free path λ, which isn't calculated. Correlations that make electrons heavier are left out."], "caution": "Some of these results are doubtful; see the notes after them.", "structure": {"cell": {"a": 4.631, "c": 8.736}, "sites": [["Ba", "1a", 0, 0, 0], ["Mg", "4i", 0, 0.5, 0.3192], ["Ge", "1b", 0, 0, 0.5], ["Ge", "2h", 0.5, 0.5, 0.1483]], "relaxed_in": "r²SCAN", "starting_structure": "a measured one from the Crystallography Open Database"}, "values": {"plasma_frequency_eV": 1.06, "rms_fermi_velocity_1e5_m_per_s": 3.65, "resistivity_times_mean_free_path_1e-16_ohm_m2": 175, "lowest_plasma_frequency_eV": 1.01, "highest_plasma_frequency_eV": 1.08, "resistivity_times_mean_free_path_along_best_axis_1e-16_ohm_m2": 167, "resistivity_times_mean_free_path_along_worst_axis_1e-16_ohm_m2": 192}, "ground_state": {"method": "r²SCAN", "program": "dft", "energy_above_hull_meV_per_atom": 0, "magnetic_order": "none"}, "notes_on_the_results": {"notes": ["The plasma frequency is 1.08 eV in the ab plane and 1.01 along c, with a root mean square of 1.06.", "The resistivity times λ is 167 × 10⁻¹⁶ Ω m² in the ab plane and 192 along c, with a harmonic mean of 175.", "In this method it has few carriers, whose number rests on a slight overlap of the bands, so these figures are only rough."]}, "run_times": {"this_property": ["r²SCAN single point with band energies, 2 runs (8 atoms, 216 k-points): 6 s (bands at 50 k-points) and 10 s (bands at 126 k-points) on 4 vCPUs (AMD EPYC).", "r²SCAN single point with band energies, 3 runs (8 atoms, 216 k-points): from 7 s to 17 s (both of those: bands at 320 k-points) on 16 vCPUs (AMD EPYC), summing to 38 s.", "BoltzTraP2, band interpolation and Boltzmann transport, 3 runs (8 atoms, 4 bands): from 2 s (50 irreducible k-points) to 2 s (288 irreducible k-points) on 4 vCPUs (AMD EPYC), summing to 6 s.", "Together these used 12 vCPU-minutes."]}}